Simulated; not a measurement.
{"material": "amorphous La₂O₃", "defect": "Ti in place of La", "method": "These results are calculated by density functional theory, in the hybrid HSE06 unless a key names another functional. The film is modelled by 6 periodic cells, with no surface, which were chosen from 9 for a low energy and a wide gap. First the learned potential PET-MAD-S 1.6 quenched them from the melt at about 400 K/ps, with springs to keep hot anions from pairing. r²SCAN then aged each by keeping whichever of over 100 local disturbances lowered it, and r²SCAN+rVV10 relaxed it to zero stress. Plain r²SCAN then relaxed its atoms once more. Each site is a random La atom of a cell. The film only relaxes about the defect, and isn't melted or annealed with it, so an impurity that was there during growth may be bonded otherwise. Our plane-wave PAW DFT code relaxed each charge at fixed volume and spin, first in r²SCAN (500 eV) from distorted starts and from the neighbouring charges' structures, and then in HSE06 (450 eV) from the best of those, at Γ. Spin–orbit coupling and zero-point motion are left out. Charged cells have Kumagai and Oba's correction, and vertical levels that of Gake et al., both in our own code, with the film's dielectric constants from perturbation theory in r²SCAN, at Γ in one to three of its cells.", "known_error": "In our tests, mostly on vacancies, H and main-group guests in oxides and nitrides, a site's thermodynamic level in HSE06 moved by 0.05 eV in VASP at the same structures (root mean square), by 0.2 in a cell four times as large, and by 0.2 with 60% more starts, which moved a mean of six sites by 0.1. Most hardly moved, and a few by 1 eV or more. Those starts moved HSE06's vertical levels by 0.4 eV, and formation energies in both HSE06 and r²SCAN by 0.2, apart from two sites in Si₃N₄. Where we compared them, HSE06's gaps of such cells lay from about 1.5 eV under measured ones (SiO₂ and AlN) to about 1 over (Nb₂O₅), so whether a level near an edge is in a real film's gap isn't settled.", "check_against_measurements": "In HSE06, eleven vertical levels in amorphous oxides were 0.9 eV from measured absorption, photoemission and detrapping energies (root mean square), which misses our bar of 0.6, though an absorption also has the attraction that these leave out. The error in a change was 1.2 eV, against 2.1 for predicting none. HSE06's thermodynamic levels in two silicate glasses failed against redox potentials in melts: under 80% of pairs were in order, and changes were worse than predicting none. A melt compensates each charge and these cells don't, and the errors follow the defect's charge, by about 1 eV for each unit.", "definitions": "A level is the Fermi level at which two relaxed charges are equal in energy, whatever barrier lies between them. A vertical level keeps the atoms of its first charge, and has no attraction between electron and hole. Each method's edges are its own highest filled and lowest empty levels of the same cell with nothing added. They can be tail states, and they and the film's own traps can lie on the miscoordinated atoms that a fast quench leaves. U is the level at which a charge gains an electron less that at which it loses one. It is given only at sites where every carrier is on or beside the defect, and the spin on the Ti changes in both steps with no bond between anions made or broken, so its mean needn't be the difference of the mean levels. A carrier counts as spread if under about half of it lies in a sphere of 15 atoms' volume. So small a cell can't hold a shallow, hydrogen-like state. A state with no unpaired electron is spin-restricted. Each method has its own state of each charge, which is the lowest that it found, except that one with a spread carrier has to be 0.7 eV lower to count, and one with a carrier trapped elsewhere 0.5 eV. Charges that weren't tried can be lower, as the film itself can trap further carriers. A bond is any contact within 0.45 Å of the covalent radii's sum that no third atom bridges at over 80°. Formation energies have the Fermi level at the method's own valence edge, and exchange atoms with ω-Ti and double hcp La. They leave out what the glass itself gained, where undoing the defect shows a gain. If the Ti held all the change, its formal valence would be the charge plus 3.", "charges_tried": ["+1", "0", "−1"], "sites": 6, "levels": [{"charges": "+1/0", "above_valence_edge_in_hse06_ev": {"mean": 3.61, "standard_deviation": 0.3, "sites": 6}, "below_conduction_edge_in_hse06_ev": {"mean": 1.15, "standard_deviation": 0.33, "sites": 6}, "above_valence_edge_by_site_in_hse06_ev": [3.43, 3.9, 3.54, 3.69, 3.13, 3.94], "above_valence_edge_in_r2scan_ev": {"mean": 3.08, "standard_deviation": 0.28, "sites": 6}}, {"charges": "0/−1", "above_valence_edge_in_hse06_ev": {"mean": 4.15, "standard_deviation": 0.3, "sites": 6}, "below_conduction_edge_in_hse06_ev": {"mean": 0.61, "standard_deviation": 0.3, "sites": 6}, "above_valence_edge_by_site_in_hse06_ev": [4.17, 4.11, 4.48, 4.44, 3.68, 4.02], "above_valence_edge_where_all_carriers_are_on_or_beside_the_defect_in_hse06_ev": {"mean": 4.18, "standard_deviation": 0.32, "sites": 5}, "above_valence_edge_in_r2scan_ev": {"mean": 3.27, "standard_deviation": 0.34, "sites": 6}, "notes_on_hse06": ["At 1 of the 6 sites a carrier lies mainly on the film's atoms beyond the defect's first neighbours at charge −1, in a trap that the film has anyway or that the defect made."]}], "vertical_levels": [{"from_charge": "0", "to_charge": "+1", "above_valence_edge_in_hse06_ev": {"mean": 1.96, "standard_deviation": 0.39, "sites": 5}, "below_conduction_edge_in_hse06_ev": {"mean": 2.78, "standard_deviation": 0.44, "sites": 5}, "above_valence_edge_by_site_in_hse06_ev": [1.84, null, 2.09, 2.13, 1.36, 2.4], "notes_on_hse06": ["At 1 of the 6 sites there is no value, as a carrier lay away from the defect, the orbital nearest the gap wasn't the defect's, the changed state wasn't found on it, or a calculation failed. The mean leaves such sites out."]}, {"from_charge": "0", "to_charge": "−1", "above_valence_edge_in_hse06_ev": {"mean": 4.61, "sites": 1}, "below_conduction_edge_in_hse06_ev": {"mean": 0.09, "sites": 1}, "above_valence_edge_by_site_in_hse06_ev": [null, null, null, null, 4.61, null], "notes_on_hse06": ["At 5 of the 6 sites there is no value, as a carrier lay away from the defect, the orbital nearest the gap wasn't the defect's, the changed state wasn't found on it, or a calculation failed. The mean leaves such sites out."]}, {"from_charge": "−1", "to_charge": "0", "above_valence_edge_in_hse06_ev": {"mean": 3.14, "standard_deviation": 0.23, "sites": 5}, "below_conduction_edge_in_hse06_ev": {"mean": 1.64, "standard_deviation": 0.18, "sites": 5}, "above_valence_edge_by_site_in_hse06_ev": [3.21, 3.17, 3.05, 3.45, 2.83, null], "notes_on_hse06": ["At 1 of the 6 sites there is no value, as a carrier lay away from the defect, the orbital nearest the gap wasn't the defect's, the changed state wasn't found on it, or a calculation failed. The mean leaves such sites out."]}], "u_by_charge_in_hse06_ev": {"0": {"mean": 0.64, "standard_deviation": 0.28, "sites": 5}}, "states_in_hse06": [{"charge": "+1", "sites_where_it_is_the_lowest_of_the_charges_tried_somewhere_in_the_gap": 6, "sites_by_unpaired_electrons": {"0": 6}, "bonds_of_the_added_Ti": {"O": {"mean_number": 4.3, "mean_length_angstrom": 1.87}}, "formation_energy_in_r2scan_ev": {"mean": -1.6, "standard_deviation": 0.59, "sites": 6}}, {"charge": "0", "sites_by_where_its_carriers_lie": {"on or beside the defect": 6}, "sites_where_it_is_the_lowest_of_the_charges_tried_somewhere_in_the_gap": 6, "sites_by_unpaired_electrons": {"1": 6}, "sites_by_element_with_most_spin": {"Ti": 5, "La": 1}, "spin_on_the_added_Ti_where_the_state_has_unpaired_electrons": {"mean": 0.73, "standard_deviation": 0.29, "sites": 6}, "bonds_of_the_added_Ti": {"O": {"mean_number": 4.5, "mean_length_angstrom": 2.0}}, "formation_energy_in_r2scan_ev": {"mean": 1.48, "standard_deviation": 0.5, "sites": 6}}, {"charge": "−1", "sites_by_where_its_carriers_lie": {"on or beside the defect": 5, "some trapped elsewhere in the film": 1}, "sites_where_it_is_the_lowest_of_the_charges_tried_somewhere_in_the_gap": 6, "sites_by_unpaired_electrons": {"0": 4, "2": 2}, "sites_by_element_with_most_spin": {"Ti": 1, "La": 1}, "the_guests_spin_and_bonds_are_of": "the 5 of these sites with no carrier elsewhere", "spin_on_the_added_Ti_where_the_state_has_unpaired_electrons": {"mean": 1.47, "sites": 1}, "bonds_of_the_added_Ti": {"O": {"mean_number": 4.0, "mean_length_angstrom": 1.98}}, "formation_energy_in_r2scan_ev": {"mean": 4.75, "standard_deviation": 0.6, "sites": 6}}], "film": {"cells": 6, "atoms_in_a_cell": {"La": 42, "O": 63}, "atoms_of_all_its_cells_by_number_of_bonds_in_r2scan": {"La": {"5": 21, "6": 139, "7": 86, "8": 6}, "O": {"3": 15, "4": 277, "5": 82, "6": 4}}, "density_in_r2scan_rvv10_g_per_cm3": 6.2, "static_dielectric_constant_in_r2scan": 27.33, "electronic_dielectric_constant_in_r2scan": 4.31, "gap_in_hse06_ev": 4.76, "gap_in_r2scan_ev": 3.74, "cells_found_to_trap_one_hole_stably_with_nothing_added_in_hse06": "6 of 6", "level_of_that_hole_above_valence_edge_in_hse06_ev": {"mean": 0.87, "standard_deviation": 0.08, "sites": 6}, "cells_found_to_trap_one_electron_stably_with_nothing_added_in_hse06": "6 of 6", "level_of_that_electron_above_valence_edge_in_hse06_ev": {"mean": 4.09, "standard_deviation": 0.18, "sites": 6}}, "run_times": ["a batch of r²SCAN relaxations in our DFT code, 123 runs (105 atoms): 15 to 1,228 s each on 16 vCPUs (AMD EPYC, Intel Xeon).", "a batch of HSE06 relaxations in our DFT code, 44 runs (105 atoms): 57 to 1,231 s each on 16 vCPUs (AMD EPYC).", "a batch of HSE06 single points in our DFT code, 6 runs (105 atoms): 47 to 242 s each on 16 vCPUs (AMD EPYC)."]}